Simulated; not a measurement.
{"formula": "Mg13Al14", "space_group": "Im-3m", "property": "electric field gradients and quadrupole couplings", "method": {"name": "r²SCAN", "program": "dft", "known_error": "In our tests on 74 crystals, 83 quadrupole couplings of various elements lay typically 10% from the measured ones, and within 25% four times in five, though small ones can be far off."}, "notes": ["The remaining notes are on the crystal's structure and ground state.", "A real form can lie above another if it is made at high pressure or temperature. DFT can also misrank two forms, as r²SCAN puts rutile above anatase, and hcp Co above bcc."], "caution": "Some of these results are doubtful; see the notes after them.", "values": {"sites": null}, "structure": {"cell": {"a": 10.09}, "sites": [["Mg", "2a", 0, 0, 0], ["Mg", "24h", 0, 0.3425, 0.3425], ["Al", "12e", 0.3037, 0, 0], ["Al", "16f", 0.1709, 0.1709, 0.1709]], "relaxed_in": "r²SCAN", "starting_structure": "a calculated one from the Materials Project"}, "ground_state": {"method": "r²SCAN", "program": "dft", "energy_above_hull_meV_per_atom": 101, "magnetic_order": "none"}, "notes_on_the_results": {"notes": ["The gradients are for atoms at rest. Vzz is the tensor's principal value of largest size, in 10²¹ V/m², and η its asymmetry. C_Q is the size of eQVzz/h, for ²⁷Al, which has spin 5/2 and Q = +146.6 mb (Stone, IAEA, INDC(NDS)-0833, 2021). A site's number counts its element's sites in the structure's order. None is given as a value, since a gradient at Al didn't settle.", "At Al1, Vzz = −0.30 along ⟨100⟩ (towards a neighbouring Mg) and η = 0, so ²⁷Al has C_Q = 1.07 MHz and its highest NQR line at 0.320 MHz. A coarser mesh of k-points changes it by 16%.", "The gradient at Al2 didn't settle, since its Vzz of about −0.23 changes by 0.10 on a coarser mesh of k-points.", "By Löwdin's projections, Al1's p orbital along the axis of Vzz holds 0.98 electrons, and the two across it 0.88 each on average. These counts move charge from anions to cations, so they compare only between sites with like neighbours, and to about 0.03 electron. In our tests an imbalance of under 0.2 electron followed the gradient poorly.", "Vzz at other sites: Mg1 0 by symmetry, Mg2 −0.59.", "At another element's site that isn't called unsure, a coarser mesh of k-points may change the gradient by up to a quarter, or by 0.04 × 10²¹ V/m² where it is small.", "The remaining notes are on the crystal's structure and ground state.", "Another structure of this formula, one built by analogy with a form of Ca₁₃Al₁₄, in space group C2/m, lies 46 meV per atom below the crystal."]}, "run_times": {"this_property": ["r²SCAN single point with electric field gradients (27 atoms, 6×6×6 k-mesh): 8 s on 16 vCPUs (AMD EPYC).", "r²SCAN single point with electric field gradients (27 atoms, 5×5×5 k-mesh): 9 s on 4 vCPUs (AMD EPYC).", "r²SCAN single point (27 atoms, 6×6×6 k-mesh): 9 s on 16 vCPUs (AMD EPYC).", "Together these used 5.1 vCPU-minutes."]}}